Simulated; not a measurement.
{"formula": "Ag8Zn", "space_group": "I4/mmm", "property": "orbital make-up of the electronic states", "method": {"name": "r²SCAN, with Löwdin's projections of the states", "program": "our DFT code", "known_error": "In our tests on 61 crystals, our DFT code and VASP agreed within 0.05 eV on a centre and 1 point on a share nine times in ten, but another choice of orbitals often changes a share by 10 to 60% of itself, and typically moves a centre by 0.1 eV, or by 0.3 for an early metal's d and 0.7 for a metal's p."}, "notes": ["Our DFT code projects the states on free atoms' orbitals, made orthogonal by Löwdin's method, and our own script averages over energy, so counts and shares are approximate.", "A shell's centre is the mean energy of the middle 80% of its filled states, over all its element's atoms, and its marks are the means around their 10% and 90% points. Its count includes its share of the bonds, so a formally empty shell has one too.", "In our tests against measurement (in arXiv:1505.05245 and arXiv:2007.11150), r²SCAN put the d states of Zn and Cd 1.6 to 3.2 eV too high.", "Energies are from the Fermi level, and states are counted down to −12 eV, or −17 for Zn 3d. A shell may have gaps between its marks, so its centre is a mean and needn't be a level. Weight in a distant band can pull a mark far out, and the centre too.", "Densities of states are of both spins, and are converged to about 5%, except beside narrow peaks and in dips. Those at the Fermi level are averaged over about 0.1 eV, so beside a steep edge they take in its tail."], "caution": "Some of these results are doubtful; see the notes after them.", "values": {"filled_shells": {"Ag 4d": {"electrons_per_atom": 9.9, "centre_eV": -4.87, "lower_mark_eV": -6.3, "upper_mark_eV": -3.5}, "Zn 3d": {"electrons_per_atom": 10.0, "centre_eV": -7.69, "lower_mark_eV": -7.7, "upper_mark_eV": -7.1}}, "states_at_the_fermi_level_per_eV_per_atom": 0.27, "mean_states_per_eV_per_atom_in_ranges_from_the_fermi_level": {"−1.5 to 0 eV": 0.25, "−0.3 to 0 eV": 0.27, "0 to 0.3 eV": 0.25, "0 to 1.5 eV": 0.26}, "shares_at_the_fermi_level_percent": {"Ag 4d": 13, "the rest": 87}, "states_at_the_fermi_level_per_eV_per_atom_of_its_element": {"Ag 4d": 0.041, "Zn 3d": 0.004}}, "structure": {"cell": {"a": 8.642, "c": 4.075}, "sites": [["Ag", "8h", 0.336, 0.336, 0], ["Ag", "8i", 0.3309, 0, 0], ["Zn", "2a", 0, 0, 0]], "relaxed_in": "r²SCAN", "starting_structure": "a calculated one from the Alexandria database"}, "ground_state": {"method": "r²SCAN", "program": "our DFT code", "energy_above_hull_meV_per_atom": 8, "magnetic_order": "none"}, "notes_on_the_results": {"notes": ["Within 1.5 eV of the Fermi level the density of states, per eV and atom and averaged over about 0.1 eV, is highest (0.27) at the Fermi level. Within 1.5 eV of the Fermi level it is lowest (0.23) at −1.10 eV.", "The rest of the states lies in shells that aren't named, such as most elements' outer s, or in no orbital, as between the atoms. At the Fermi level it is so large that the named shells are a poor description. Most metals' empty p shells aren't projected on, so their neighbours' counts and shares take in part of that weight."]}, "run_times": {"this_property": ["Our DFT code, r²SCAN single point with density of states (9 atoms, 10×10×10 k-mesh, 18×18×18 k-mesh for the density of states): 33 s on 16 vCPUs (AMD EPYC)."]}}